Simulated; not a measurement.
{"formula": "AgCuPtO4", "space_group": "Imma", "property": "relaxed structure and formation energy", "method": {"name": "r²SCAN+U (U = 3 eV on Cu)", "program": "our DFT code", "known_error": "On oxides, oxysalts and halides of mono- and divalent Cu in our tests, each left out of the fit of its elements' energies, it missed measured formation enthalpies by 0.02 eV per atom on average. Its competing phases and elements may have used one too. Put on one zero, their energies agreed within 0.13 meV per atom in nine of ten, but about one magnetic run in fifty ended in another state."}, "notes": ["A learned potential took the relaxation's first steps, and DFT finished it. No distortion of lower symmetry was looked for, except any that an order of spins or orbitals brings, so the crystal may be unstable against one.", "The values with spin–orbit coupling rest on a further run, with no atom moved and the spins started along c. All the others leave it out. In our tests on six compounds, our DFT code and VASP differed by 0.01 eV per atom on average in the coupling's effect on the formation energy.", "The hull is built from a list of measured and predicted phases of these elements, in the same method. Most of those were relaxed by a learned potential and then loosely by DFT, which in a few left the potential's cell as it was.", "The energies of the metals with a U, and of O₂, F₂ and Cl₂, each have a shift that is fitted to measured formation enthalpies.", "The states at the Fermi level are averaged over about 0.1 eV.", "A label such as O1 counts that element's sites, in the structure's order.", "The formation energy is relative to fcc Ag, Cu's fitted energy, fcc Pt and O₂'s fitted energy.", "Our list of phases has no other structure of this formula, so none was compared.", "r²SCAN+U can choose the wrong magnetic order, or give one to a crystal that really has none."], "caution": "Some of these results are doubtful; see the notes after them.", "values": {"formation_energy_eV_per_atom": -0.602, "energy_above_hull_meV_per_atom": 25, "band_gap_eV": 0.0, "states_at_fermi_level_per_eV_per_atom": 0.3, "unenhanced_sommerfeld_coefficient_mJ_per_K2_per_mol_of_atoms": 0.7, "density_g_per_cm3": 8.39, "volume_Å3_per_atom": 12.18, "magnetic_order": "ferrimagnetic", "kind_of_order_is_decided_in_this_method": true, "net_moment_μB_per_formula_unit": 0.0, "formation_energy_with_spin_orbit_eV_per_atom": -0.615, "band_gap_with_spin_orbit_eV": 0.0, "states_at_fermi_level_with_spin_orbit_per_eV_per_atom": 0.31, "dimensions_of_bonding": 3, "is_polar": false, "nearest_neighbours_Å": {"Cu–O": 1.95, "Pt–O": 2.0, "Ag–O": 2.22}, "neighbours": {"Ag": "4 O at 2.22 Å [AgO₄ tetrahedron, angles 88 to 114°]", "Cu": "6 O (4 at 1.95 and 2 at 2.51 Å)", "Pt": "6 O (2 at 2.00 and 4 at 2.01 Å) [PtO₆ octahedron, angles 78 to 102°]", "O1": "2 Cu at 1.95 Å, 1 Pt at 2.00 Å and 1 Ag at 2.22 Å", "O2": "2 Pt at 2.01 Å (102° apart), 1 Ag at 2.22 Å and 1 Cu at 2.51 Å"}, "shortest_distances_of_other_pairs_Å": {"Cu–Cu": 2.8, "Pt–Pt": 3.11, "Ag–Ag": 3.21, "Cu–Pt": 3.22, "Ag–Cu": 3.5, "Ag–Pt": 3.58}, "lowest_mixture_of_other_formulas": [{"formula": "AgPtO3", "space_group": "Cmmm", "share_of_atoms": 0.714, "formation_energy_eV_per_atom": -0.552, "structure_is_from": "our own calculations"}, {"formula": "CuO", "space_group": "C2/c", "share_of_atoms": 0.286, "formation_energy_eV_per_atom": -0.813, "structure_is_from": "the Materials Project"}], "energy_above_that_mixture_meV_per_atom": 25}, "structure": {"cell": {"a": 5.61, "b": 6.224, "c": 9.767}, "sites": [["Ag", "4e", 0, 0.25, 0.67], ["Cu", "4c", 0.25, 0.25, 0.25], ["Pt", "4a", 0, 0, 0], ["O", "8h", 0, 0.0453, 0.2027], ["O", "8i", 0.2254, 0.25, 0.9934]], "relaxed_in": "r²SCAN+U (U = 3 eV on Cu)", "before_relaxation": {"source": "a calculated one from the Alexandria database", "space_group": "Imma", "cell": {"a": 5.702, "b": 6.336, "c": 9.78}, "sites": [["Ag", "4e", 0, 0.25, 0.6708], ["Cu", "4c", 0.25, 0.25, 0.25], ["Pt", "4a", 0, 0, 0], ["O", "8h", 0, 0.0505, 0.2055], ["O", "8i", 0.2254, 0.25, 0.9936]]}}, "notes_on_the_results": {"notes": ["Occupations of the d shells' natural orbitals, out of 1 for each spin, with U = 3 eV on Cu: Cu, majority 1.00 × 2, 0.99, 0.98, 0.94 and minority 1.00 × 3, 0.98, 0.42.", "The electrons with a U may settle in several states, and this is the lowest that a search found in this cell.", "It has no gap, as the valence and conduction bands overlap, by at least 0.50 eV.", "With spin–orbit coupling it has no gap, as the valence and conduction bands, of both spins together, overlap by at least 0.44 eV. Without it there is none, as they overlap by at least 0.50 eV. The two overlaps come from different k-points, so a change in them needn't all be the coupling's.", "The crystal comes out as a metal with its U, which suits insulators: a U favours moments, and an order of charges or orbitals that would open a gap can be missed."]}, "run_times": {"relaxation_and_ground_state": ["The learned potential PET-MAD, first guess at the structure, which DFT may not use (14 atoms): 13 s on 4 vCPUs (AMD EPYC).", "Our DFT code, r²SCAN+U single point, 9 runs (14 atoms): from 11 s (32 k-points, spin-polarised, light settings) to 23 s (180 k-points, spin-polarised, light settings) on 4 vCPUs (AMD EPYC), summing to 2.6 min.", "Our DFT code, r²SCAN+U single point, 12 runs (spin-polarised): from 13 s (14 atoms, 180 k-points, light settings) to 86 s (28 atoms, 108 k-points, light settings) on 16 vCPUs (AMD EPYC), summing to 5.9 min.", "Our DFT code, r²SCAN+U search for the lowest filling of the orbitals, 2 runs (14 atoms, 16 k-points, spin-polarised, light settings): 11 to 30 s each on 4 vCPUs (AMD EPYC).", "Our DFT code, r²SCAN+U relaxation (14 atoms, 240 k-points, spin-polarised, 6 steps): 32 s on 16 vCPUs (AMD EPYC).", "Our DFT code, r²SCAN+U single point with band energies, 6 runs (14 atoms, 576 k-points, spin-polarised): from 22 s (bands at 15 k-points) to 61 s (bands at 340 k-points) on 16 vCPUs (AMD EPYC), summing to 3.8 min.", "Our DFT code, r²SCAN+U single point with density of states (14 atoms, 5×5×5 k-mesh, 10×10×10 k-mesh for the density of states, spin-polarised): 18 s on 16 vCPUs (AMD EPYC).", "Our DFT code, r²SCAN+U+SOC single point with density of states (14 atoms, 5×5×5 k-mesh, 10×10×10 k-mesh for the density of states): 2.3 min on 16 vCPUs (AMD EPYC).", "Our DFT code, r²SCAN+U+SOC single point with band energies (14 atoms, 5×5×5 k-mesh, bands at 20 k-points): 86 s on 16 vCPUs (AMD EPYC).", "Together these used 4.0 vCPU-hours."]}}